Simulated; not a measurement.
{"formula": "YNb2Ge2", "space_group": "I4/mmm", "property": "Bader charges", "method": {"name": "r²SCAN, with Bader's analysis of the density", "program": "our DFT code", "known_error": "In our tests on over 100 crystals, our DFT code's and VASP's mean charges of an element differed by 0.01 e in the median, and by about 0.3 e at most, in perchlorates, where our DFT code's match a calculation with all the electrons."}, "notes": ["A Bader charge is not an oxidation state: in a salt it's usually smaller, and in an alloy it also counts how the atoms share the space.", "Our own script averages the atoms' charges, and gives any maximum of the density on a bond between two like atoms of a non-metal or metalloid to those atoms.", "Electrons between the atoms, as in an electride, count as an atom's unless the density has a maximum there."], "structure": {"cell": {"a": 4.039, "c": 11.989}, "sites": [["Y", "2a", 0, 0, 0], ["Nb", "4d", 0, 0.5, 0.25], ["Ge", "4e", 0, 0, 0.3971]], "relaxed_in": "r²SCAN", "starting_structure": "a calculated one from the Open Quantum Materials Database"}, "values": {"mean_charges_e": {"Y": 1.7, "Nb": 0.52, "Ge": -1.37}, "mean_basin_volumes_Å3": {"Y": 15.9, "Nb": 17.8, "Ge": 23.2}}, "ground_state": {"method": "r²SCAN", "program": "our DFT code", "energy_above_hull_meV_per_atom": 57, "magnetic_order": "none"}, "run_times": {"this_property": ["Our DFT code, r²SCAN single point with Bader charges (5 atoms, 864 k-points): 13 s on 4 vCPUs (AMD EPYC)."]}}